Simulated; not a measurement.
{"title": "Dissociative adsorption, on bare monoclinic WO₃(001): MeOH dissociates at a bond to H", "sort": "dissociative adsorption", "process": "Steps of this sort occur in chemical vapour and atomic layer deposition. These molecules and this surface are one of many combinations that were calculated for comparison, and need not be a working process.", "equation": "MeOH → OMe* + H*", "notation": "A star marks what is bound to the surface.", "surface": "bare monoclinic WO₃(001)", "molecules": ["MeOH, methanol"], "series": [{"series": "on several surfaces: MeOH dissociates at a bond to H", "what_changes": "the surface", "here": "bare monoclinic WO₃(001)"}, {"series": "on bare monoclinic WO₃(001): HY dissociates at a bond to H", "what_changes": "the molecule HY", "here": "MeOH"}], "method": {"slab": "The slab was cut from the bulk crystal, with 4 layers of octahedra, of which the lowest 2 are held. Half of the outer W keep their upright O. Its back is bare and relaxed. The cell has r²SCAN+rVV10's own lattice constants. The crystal's relaxed lattice is up to 2.5% from the measured one (Acta Cryst. B 25, 1420), and the slab's W planes lie 3 to 4% further apart than in that relaxed crystal. For this record DFT relaxed all but the 64 held atoms of the slab's 128 (W₃₂O₉₆), in a periodic cell of 10.42 by 10.42 Å at 90° (1.08 nm²) that is 30 Å high.", "dft": "Plane-wave PAW DFT in our DFT code, with a cutoff of 540 eV (around which the plane waves fade out), a 2×2 mesh of k-points shifted from Γ by 0.5 and 0.5 of a step, Gaussian smearing of 0.01 eV and a dipole correction. Each gas is one molecule in a box, at the same cutoff. Structures were converged on r²SCAN+rVV10's own forces, to 0.03 eV/Å unless a doubt says otherwise, by our optimiser, in which a learned potential only chooses the next point. Each energy is then a single point with a search for lower electronic states, magnetic ones included. The values in HSE06-D3(BJ), rev-vdW-DF2, RPBE and ωB97M-V are such single points on r²SCAN+rVV10's structures, and not those methods' own minima or saddles. RPBE has no dispersion term, so can put a state that dispersion binds, as it does a large adsorbed molecule, far too high.", "search": "Paths were searched with the potential PET-MAD (PET-MAD-S 1.6, learned from r²SCAN without spin), with D3(BJ) added. From 5 choices of reacting atoms it relaxed 224 poses with the bonds half made, tried to climb from 32 of them to saddles, and drove the bonds from 20 other starts, and found 31 paths, repeats included. The choices were of these sorts: with the molecule's H brought to an O atom bonded to one W, and its O to a W atom bonded to five O; with the molecule's H brought to an O atom bonded to two W, and its O to a W atom bonded to five O, across the bond between those; with the molecule's H brought to an O atom bonded to two W, and its O to a W atom bonded to five O. A second learned potential made 175 further searches for saddles and relaxed 200 poses of the adsorbed gas. 5 of the lowest paths were then tried in DFT. The record gives one that runs downhill from the gas if there is one, and otherwise the lowest, preferring those without side reactions. Each saddle has a negative curvature in DFT, and was followed down on both sides. A lower path, or another reaction altogether, may exist. Any barrier between the gas and the path's start wasn't searched for in DFT.", "zero_point_terms": "They are harmonic, from the vibrations of 14 atoms at and around the reacting bonds, with all the others held. Each is for r²SCAN+rVV10's own states, and needn't suit a method whose value is between others.", "warnings": "The optimiser's points go through the program's interface for dynamics, which can warn of a trajectory's energy whenever the search jumps to an unrelated structure. A real change of electronic state at a given structure shows against its single point, and is then listed as a doubt."}, "known_errors": ["This sort of step missed our check against measurements. Against 2 measured activation energies of water's and methanol's sticking on Si(001), with zero-point terms added, r²SCAN+rVV10 was off by 0.45 eV on average (123% of their mean size), and too low in each. On the same structures the error was 0.27 eV (74%) in HSE06-D3(BJ), 0.33 eV (92%) in rev-vdW-DF2, 0.15 eV (40%) in RPBE. An apparent activation energy of sticking is only a rough measure of the saddle's energy from the gas. No precursor was checked.", "In 97 random steps of this kind, searched with one potential, a second search with twice the tries found a path more than 0.1 eV lower, or one with no barrier, in 16, where barriers averaged 0.9 eV. Three slower ones hadn't ended, and neither search can find a mechanism that wasn't among its routes.", "On our structures, mostly of non-metals, VASP's single points repeated 133 of r²SCAN+rVV10's barriers to 0.008 eV on average (1% of their mean size), and 159 reaction energies to 0.012 eV (1%). A finer k-mesh moved such values by under 0.01 eV on average (under 1%), and by 0.17 eV at most.", "Energies are electronic ones, extrapolated to no smearing, with no zero-point, thermal or entropy terms and no spin–orbit coupling. They hold for this slab and coverage, and the slab's size wasn't varied for this case."], "doubts": ["Some of these results are doubtful; see the notes after them."], "reacting_bonds": {"site_and_mechanism": "with the molecule's H brought to an O atom bonded to one W, and its O to a W atom bonded to five O", "bonds_to_form": ["H134–O127", "O130–W110"], "bonds_to_break": ["H134–O130"]}, "outcome": "One saddle was found on the path.", "values": [{"quantity": "barrier", "definition": "The energy of the saddle less that of the path's start.", "eV": {"r²SCAN+rVV10": 1.12, "HSE06-D3(BJ)": 1.31, "rev-vdW-DF2": 1.15, "RPBE": 1.42, "ωB97M-V": 1.27}, "agreement": "The slab's 4 methods with dispersion span 0.19 eV, or 17% of r²SCAN+rVV10's value.", "zero_point_term_to_add_eV": {"r²SCAN+rVV10": -0.07}}, {"quantity": "saddle's energy from the gas", "definition": "The energy of the saddle less that of the reactants apart. It's negative where the saddle lies below the gas's level.", "eV": {"r²SCAN+rVV10": -0.24, "HSE06-D3(BJ)": 0.21, "rev-vdW-DF2": -0.04, "RPBE": 1.1, "ωB97M-V": -0.05}, "agreement": "The slab's 4 methods with dispersion disagree on the sign, and span 0.45 eV, or 187% of r²SCAN+rVV10's value. RPBE, without dispersion, has the opposite sign to r²SCAN+rVV10.", "zero_point_term_to_add_eV": {"r²SCAN+rVV10": 0.03}}, {"quantity": "reverse barrier", "definition": "The energy of the saddle less that of the path's end.", "eV": {"r²SCAN+rVV10": 0.02, "HSE06-D3(BJ)": 0.03, "rev-vdW-DF2": 0.02, "RPBE": 0.02, "ωB97M-V": 0.03}, "agreement": "The slab's 4 methods with dispersion span 0.01 eV.", "zero_point_term_to_add_eV": {"r²SCAN+rVV10": -0.02}}, {"quantity": "adsorption energy", "definition": "The energy of the path's start less that of the reactants apart. It's negative where the gas binds, before it reacts. Only places near the reacting sites were searched.", "eV": {"r²SCAN+rVV10": -1.36, "HSE06-D3(BJ)": -1.1, "rev-vdW-DF2": -1.18, "RPBE": -0.32, "ωB97M-V": -1.32}, "agreement": "The slab's 4 methods with dispersion agree on the sign, and span 0.26 eV, or 19% of r²SCAN+rVV10's value. RPBE, without dispersion, has the same sign as r²SCAN+rVV10.", "zero_point_term_to_add_eV": {"r²SCAN+rVV10": 0.09}}, {"quantity": "reaction energy", "definition": "The energy of the path's end less that of the reactants apart. It's negative where the step releases energy. The product is the minimum in which this path ends, and may not be the lowest.", "eV": {"r²SCAN+rVV10": -0.26, "HSE06-D3(BJ)": 0.18, "rev-vdW-DF2": -0.06, "RPBE": 1.08, "ωB97M-V": -0.08}, "agreement": "The slab's 4 methods with dispersion disagree on the sign, and span 0.44 eV, or 169% of r²SCAN+rVV10's value. RPBE, without dispersion, has the opposite sign to r²SCAN+rVV10.", "zero_point_term_to_add_eV": {"r²SCAN+rVV10": 0.05}}, {"quantity": "reaction energy to the lowest product found", "definition": "The same equation's energy, to the lowest product of a separate search over sites and conformers, which a learned potential proposed and DFT relaxed. No path to that product was calculated. This case's series take this value. Its route or site, before it relaxed: with the molecule's H brought to an O atom bonded to two W, and its O to a W atom bonded to five O, across the bond between those. In it O105 is bonded to H134, W115 and W107; W107 is bonded to O95, O101, O121, O130, O123 and O105; O130 is bonded to C129 and W107; H134 is bonded to O105.", "eV": {"r²SCAN+rVV10": -0.52, "HSE06-D3(BJ)": -0.19, "rev-vdW-DF2": -0.3, "RPBE": 0.79, "ωB97M-V": -0.46}, "agreement": "The slab's 4 methods with dispersion agree on the sign, and span 0.33 eV, or 63% of r²SCAN+rVV10's value. RPBE, without dispersion, has the opposite sign to r²SCAN+rVV10."}], "rate_constants": {"about": "log₁₀ of rates in s⁻¹ over one saddle at one site, by harmonic transition-state theory. Each takes its method's energies, and r²SCAN+rVV10's quantum vibrations of the atoms that the zero-point terms cover, with those under 50 cm⁻¹ raised to that. The spread is that of the methods with dispersion. It isn't the whole error, since tunnelling, other paths, anharmonic motion and the other atoms' entropy are left out. None is given where a barrier is too low for the theory, or from a molecule that the method binds by under 3kT. They haven't been checked against measurements, and aren't rates of growth or etching.", "tables": [{"of": "From the gas over the saddle. It's for a free site and an ideal gas at 1 Torr, and holds while adsorbed molecules mostly desorb again. None is given where they would mostly fill the site.", "rates": [{"celsius": 200, "log10_per_second": {"r²SCAN+rVV10": null, "HSE06-D3(BJ)": -1.9, "rev-vdW-DF2": 0.7, "RPBE": -11.4, "ωB97M-V": null}}, {"celsius": 300, "log10_per_second": {"r²SCAN+rVV10": 2.6, "HSE06-D3(BJ)": -1.4, "rev-vdW-DF2": 0.8, "RPBE": -9.2, "ωB97M-V": 0.9}, "spread_in_decades": 4.0}, {"celsius": 400, "log10_per_second": {"r²SCAN+rVV10": 2.3, "HSE06-D3(BJ)": -1.1, "rev-vdW-DF2": 0.8, "RPBE": -7.7, "ωB97M-V": 0.9}, "spread_in_decades": 3.4}]}, {"of": "From the path's start over the saddle. The molecule can desorb instead, so this doesn't rank gases by how readily they react.", "rates": [{"celsius": 100, "log10_per_second": {"r²SCAN+rVV10": -1.8, "HSE06-D3(BJ)": -4.3, "rev-vdW-DF2": -2.2, "RPBE": -5.9, "ωB97M-V": -3.8}, "spread_in_decades": 2.5}, {"celsius": 200, "log10_per_second": {"r²SCAN+rVV10": 1.3, "HSE06-D3(BJ)": -0.7, "rev-vdW-DF2": 1.0, "RPBE": -1.9, "ωB97M-V": -0.3}, "spread_in_decades": 2.0}, {"celsius": 300, "log10_per_second": {"r²SCAN+rVV10": 3.3, "HSE06-D3(BJ)": 1.6, "rev-vdW-DF2": 3.1, "RPBE": 0.7, "ωB97M-V": 2.0}, "spread_in_decades": 1.7}, {"celsius": 400, "log10_per_second": {"r²SCAN+rVV10": 4.7, "HSE06-D3(BJ)": 3.3, "rev-vdW-DF2": 4.5, "RPBE": 2.5, "ωB97M-V": 3.6}, "spread_in_decades": 1.4}]}]}, "notes": ["HSE06-D3(BJ)'s values are less sure, since the program warned of the surface before the step, the path's start, the saddle and the path's end (dispersion reference change)."], "states": {"about": "All of these are r²SCAN+rVV10's, unless a key names another method. An atom's number is its place in the cell, and a bonded neighbour is any atom within about 1.3 times the sum of the covalent radii, which at a saddle can be a mere contact. Energies count from the surface before the step, with any arriving gas far away. An imaginary wavenumber is from DFT's curvature along a direction that the optimiser's model gave, so its size is a lower limit. Stiff vibrations are the harmonic ones above 1300 cm⁻¹, of the atoms around the reacting bonds alone. A slab's gap and edges are those of the whole thin slab at its k-points, surface states and underside included, so they aren't the material's own. Those points omit Γ, so they can overstate even the slab's gap, and serve only to compare states. Where a molecule has no bound empty level, its LUMO is a state of its box. The dipole is the whole cell's, and is positive where its positive end is on top.", "in_order": [{"state": "the surface before the step", "is": "a minimum", "bonded_neighbours_Å": {"W110": "O94 1.73, O111 1.85, O119 1.86, O103 1.90, O114 1.92", "O127": "W115 1.69"}, "bader_charges_e": {"W110": 3.13, "O127": -0.79}, "gap_eV": {"r²SCAN+rVV10": 2.05, "HSE06-D3(BJ)": 2.95}, "band_edges_from_the_vacuum_eV": {"r²SCAN+rVV10": {"highest_filled": -8.37, "lowest_empty": -6.32}, "HSE06-D3(BJ)": {"highest_filled": -9.12, "lowest_empty": -6.17}}, "dipole_e_Å": -0.01}, {"state": "the arriving gas", "is": "a molecule of CH₄O", "lengths_Å": {"H134–O130": 0.96}, "stiff_vibrations_per_cm": [1376, 1474, 1495, 1508, 2990, 3036, 3114, 3831], "bonded_neighbours_Å": {"O130": "H134 0.96, C129 1.42", "H134": "O130 0.96"}, "bader_charges_e": {"O130": -1.11, "H134": 0.56}, "homo_lumo_gap_eV": {"r²SCAN+rVV10": 6.43, "HSE06-D3(BJ)": 7.07}}, {"state": "the path's start", "is": "a minimum", "energy_eV": -1.36, "lengths_Å": {"H134–O127": 1.86, "O130–W110": 2.26, "H134–O130": 0.98}, "stiff_vibrations_per_cm": [1422, 1475, 1494, 1505, 3042, 3127, 3162, 3500], "bonded_neighbours_Å": {"W110": "O94 1.75, O111 1.84, O119 1.88, O103 1.92, O114 1.95, O130 2.26", "O127": "W115 1.71", "O130": "H134 0.98, C129 1.44, W110 2.26", "H134": "O130 0.98"}, "bader_charges_e": {"W110": 3.18, "O127": -0.88, "O130": -1.19, "H134": 0.63, "sum over the atoms from the gas": 0.08}, "gap_eV": {"r²SCAN+rVV10": 2.06, "HSE06-D3(BJ)": 2.96}, "dipole_e_Å": 0.36}, {"state": "the saddle", "is": "a saddle", "energy_eV": -0.24, "lengths_Å": {"H134–O127": 0.96, "O130–W110": 1.9, "H134–O130": 3.6}, "angles_deg": {"O130–H134–O127": 52, "H134–O130–W110": 114}, "imaginary_wavenumber_per_cm": 149, "stiff_vibrations_per_cm": [1463, 1473, 1482, 2998, 3065, 3085, 3850], "bonded_neighbours_Å": {"W110": "O94 1.81, O103 1.84, O114 1.85, O130 1.90, O119 2.02, O111 2.03", "O127": "H134 0.96, W115 1.86", "O130": "C129 1.40, W110 1.90", "H134": "O127 0.96"}, "bader_charges_e": {"W110": 3.19, "O127": -1.1, "O130": -1.1, "H134": 0.63, "sum over the atoms from the gas": 0.18}, "gap_eV": {"r²SCAN+rVV10": 1.58, "HSE06-D3(BJ)": 2.44}, "dipole_e_Å": 0.33}, {"state": "the path's end", "is": "a minimum", "energy_eV": -0.26, "lengths_Å": {"H134–O127": 0.96, "O130–W110": 1.9, "H134–O130": 4.01}, "stiff_vibrations_per_cm": [1463, 1471, 1480, 2999, 3066, 3091, 3817], "bonded_neighbours_Å": {"W110": "O94 1.81, O103 1.84, O114 1.84, O130 1.90, O119 2.02, O111 2.05", "O127": "H134 0.96, W115 1.87", "O130": "C129 1.40, W110 1.90", "H134": "O127 0.96"}, "bader_charges_e": {"W110": 3.19, "O127": -1.1, "O130": -1.1, "H134": 0.62, "sum over the atoms from the gas": 0.18}, "gap_eV": {"r²SCAN+rVV10": 1.57, "HSE06-D3(BJ)": 2.42}, "dipole_e_Å": 0.32}]}, "structures": {"about": "Positions in Å of the reacting groups and the atoms that hold them, with the vacuum along +z. The slab is periodic in its plane, so two bonded atoms may be printed a cell apart. The minima and saddles are r²SCAN+rVV10's.", "the path's start": "O94 9.42 0.55 17.74; O103 8.29 2.36 19.51; W110 9.53 0.89 19.45; O111 10.94 2.07 19.44; O114 8.02 -0.18 20.07; W115 12.04 3.57 20.09; O119 10.62 -0.55 19.97; O127 11.62 3.36 21.73; C129 9.43 0.46 22.74; O130 9.63 1.39 21.66; H131 10.22 -0.29 22.75; H132 9.42 1.01 23.68; H133 8.47 -0.02 22.58; H134 10.32 2.03 21.88", "the saddle": "O94 9.45 0.65 17.73; O103 8.24 2.45 19.43; W110 9.30 0.95 19.51; O111 11.00 2.06 19.40; O114 7.91 -0.22 19.85; W115 12.10 3.40 19.84; O119 10.60 -0.55 19.89; O127 11.68 3.49 21.65; C129 10.30 0.77 22.45; O130 9.55 1.25 21.37; H131 11.37 0.79 22.22; H132 10.12 1.41 23.32; H133 10.01 -0.25 22.69; H134 11.37 4.26 22.14", "the path's end": "O94 9.46 0.67 17.75; O103 8.23 2.45 19.44; W110 9.28 0.94 19.53; O111 10.99 2.06 19.48; O114 7.88 -0.22 19.84; W115 12.10 3.41 19.83; O119 10.58 -0.56 19.90; O127 11.65 3.57 21.64; C129 10.35 0.84 22.45; O130 9.53 1.22 21.39; H131 11.40 0.88 22.16; H132 10.20 1.53 23.29; H133 10.11 -0.18 22.77; H134 11.95 4.32 22.16"}, "notes_on_the_results": {"doubts": ["The program warned of the lowest product in HSE06-D3(BJ) (dispersion reference change).", "At the saddle none of the step's own bonds is clearly forming or breaking: each is either well beyond a bond's length or little changed by the unstable mode, in which H134 moves most. So it's either a very loose saddle or that of another motion on the way, such as a group's turning. Values that rest on it are this path's, and a better path may lie lower."]}, "run_times": ["search for the step's paths with the learned potential PET-MAD and D3(BJ) (134 atoms): 4,558 s on 16 vCPUs (AMD EPYC).", "first guesses at the step's saddles with the learned potential PET-MAD and D3(BJ) (134 atoms): 500 s on 16 vCPUs (AMD EPYC).", "searches for saddles and their ends with a learned potential, and not DFT, 3 runs (134 atoms): 26 to 113 s each on one shared H100.", "turning groups about their bonds, with no energies: 2 s on 4 vCPUs (AMD EPYC).", "relaxations with a learned potential, and not DFT, 2 runs (134 atoms): 30 to 45 s each on one shared H100.", "checks of the proposed structures with the learned potential PET-MAD and D3(BJ), 2 runs (134 atoms): 55 to 465 s each on 8 vCPUs (AMD EPYC, Intel Xeon).", "r²SCAN+rVV10 relaxation in our DFT code, with the learned potential PET-MAD choosing the steps, 10 runs (128 to 134 atoms): 99 to 508 s each on 16 vCPUs (AMD EPYC, Intel Xeon).", "r²SCAN+rVV10 single point in our DFT code, with a search for lower electronic states, 13 runs (128 to 134 atoms): 339 to 855 s each on 16 vCPUs (AMD EPYC, AMD EPYC 9755, Intel Xeon, Intel Xeon 6975P-C).", "r²SCAN+rVV10 relaxation of a molecule in our DFT code, with the learned potential PET-MAD choosing the steps (6 atoms): 16 s on 8 vCPUs (AMD EPYC).", "r²SCAN+rVV10 single point of a molecule in our DFT code, with a search for lower electronic states (6 atoms): 18 s on 8 vCPUs (AMD EPYC).", "r²SCAN+rVV10 search for saddles and their ends in our DFT code, with the learned potential PET-MAD choosing the steps (134 atoms): 16,167 s on 16 vCPUs (Intel Xeon).", "search for the lowest product with the learned potential PET-MAD and D3(BJ) (134 atoms): 722 s on 16 vCPUs (AMD EPYC).", "rev-vdW-DF2 single point in our DFT code, with a search for lower electronic states, 2 runs (128 to 134 atoms): 102 to 458 s each on 16 vCPUs (AMD EPYC, Intel Xeon 6975P-C).", "RPBE single point in our DFT code, with a search for lower electronic states, 2 runs (128 to 134 atoms): 90 to 168 s each on 16 vCPUs (AMD EPYC, Intel Xeon).", "HSE06-D3(BJ) single point in our DFT code, with a search for lower electronic states, 2 runs (128 to 134 atoms): 35 to 44 s each on one H100.", "ωB97M-V single point in our DFT code, with a search for lower electronic states (134 atoms): 106 s on one H100.", "rev-vdW-DF2 single point of a molecule in our DFT code, with a search for lower electronic states (6 atoms): 13 s on 8 vCPUs (AMD EPYC).", "RPBE single point of a molecule in our DFT code, with a search for lower electronic states (6 atoms): 7 s on 8 vCPUs (AMD EPYC).", "HSE06-D3(BJ) single point of a molecule in our DFT code, with a search for lower electronic states (6 atoms): 14 s on 8 vCPUs (AMD EPYC).", "ωB97M-V single point of a molecule in our DFT code, with a search for lower electronic states (6 atoms): 165 s on 8 vCPUs (Intel Xeon).", "ωB97M-V single point in our DFT code, with a search for lower electronic states (128 atoms): 6,620 s on 16 vCPUs (Intel Xeon 6975P-C).", "rev-vdW-DF2 single points on 3 structures in our DFT code, with a search for lower electronic states (134 atoms): 658 s on 16 vCPUs (Intel Xeon).", "RPBE single points on 3 structures in our DFT code, with a search for lower electronic states (134 atoms): 980 s on 16 vCPUs (Intel Xeon).", "HSE06-D3(BJ) single points on 3 structures in our DFT code, with a search for lower electronic states (134 atoms): 111 s on one H100.", "ωB97M-V single points on 3 structures in our DFT code, with a search for lower electronic states (134 atoms): 282 s on one H100.", "r²SCAN+rVV10 force constants by finite differences in our DFT code, 4 runs (128 to 134 atoms): 1,075 to 3,948 s each on 16 vCPUs (Intel Xeon, Intel Xeon 6975P-C, Intel Xeon Platinum 8488C).", "r²SCAN+rVV10 force constants by finite differences in our DFT code (6 atoms): 66 s on 8 vCPUs (AMD EPYC)."]}